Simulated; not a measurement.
{"formula": "Y2RuF2", "space_group": "I4/mmm", "property": "relaxed structure and formation energy", "method": {"name": "r²SCAN", "program": "dft", "known_error": "On oxides and halides in our tests, it missed measured formation enthalpies by 0.07 eV per atom and volumes by 1% on average. Its competing phases and elements may have used any of our builds. Put on one zero, their energies agreed within 0.13 meV per atom in nine of ten, but about one magnetic run in fifty ended in another state."}, "notes": ["A learned potential took the relaxation's first steps, and DFT finished it. No distortion of lower symmetry was looked for, except any that an order of spins or orbitals brings, so the crystal may be unstable against one.", "The hull is built from a list of measured and predicted phases of these elements, in the same method. Most of those were relaxed by a learned potential and then loosely by DFT, which in a few left the potential's cell as it was.", "In our tests the cohesive energies of 22 transition metals missed by 0.4 eV per atom on average, and a compound carries its elements' errors in proportion.", "The states at the Fermi level are averaged over about 0.1 eV.", "The formation energy is relative to hcp Y (ferromagnetic in r²SCAN, unlike the real metal; the moments lower that metal by about 40 meV per Y atom), hcp Ru and F₂ molecules.", "Our list of phases has no other structure of this formula, so none was compared."], "structure": {"cell": {"a": 3.528, "c": 13.054}, "sites": [["Y", "4e", 0, 0, 0.3726], ["Ru", "2a", 0, 0, 0], ["F", "4d", 0, 0.5, 0.25]], "relaxed_in": "r²SCAN", "before_relaxation": {"source": "a calculated one from the Alexandria database", "space_group": "I4/mmm", "cell": {"a": 3.565, "c": 13.132}, "sites": [["Y", "4e", 0, 0, 0.3734], ["Ru", "2a", 0, 0, 0], ["F", "4d", 0, 0.5, 0.25]]}}, "values": {"formation_energy_eV_per_atom": -2.476, "energy_above_hull_meV_per_atom": 70, "cohesive_energy_eV_per_atom": 5.73, "band_gap_eV": 0.0, "states_at_fermi_level_per_eV_per_atom": 0.21, "unenhanced_sommerfeld_coefficient_mJ_per_K2_per_mol_of_atoms": 0.49, "density_g_per_cm3": 6.48, "volume_Å3_per_atom": 16.25, "magnetic_order": "none", "dimensions_of_bonding": 3, "is_polar": false, "nearest_neighbours_Å": {"Y–F": 2.38, "Y–Ru": 3.0}, "neighbours": {"Y": "4 F at 2.38 Å, 4 Ru at 3.00 Å and 5 Y (1 at 3.33 and 4 at 3.53 Å)", "Ru": "8 Y at 3.00 Å and 4 Ru at 3.53 Å", "F": "4 Y at 2.38 Å"}, "lowest_mixture_of_other_formulas": [{"formula": "YF3", "space_group": "Pnma", "share_of_atoms": 0.533, "formation_energy_eV_per_atom": -4.486, "structure_is_from": "the Materials Project"}, {"formula": "Y3Ru2", "space_group": "I4/mmm", "share_of_atoms": 0.417, "formation_energy_eV_per_atom": -0.331, "structure_is_by_analogy": true}, {"formula": "YRu2", "space_group": "P6_3/mmc", "share_of_atoms": 0.05, "formation_energy_eV_per_atom": -0.314, "structure_is_from": "the Materials Project"}], "energy_above_that_mixture_meV_per_atom": 70}, "notes_on_the_results": {"notes": ["Through its 4 F, Y shares edges with 4 Y, and corners with 4 Y (Y–F–Y 96°). That count leaves out Ru.", "No lower state came from starting with parallel or opposed spins.", "Its electrons could fill whole bands, but these overlap the next by at least 0.76 eV."]}, "run_times": {"relaxation_and_ground_state": ["The learned potential PET-MAD, first guess at the structure, which DFT may not use (5 atoms): 10 s on 4 vCPUs (Intel Xeon).", "r²SCAN single point, 9 runs: from 3 s (5 atoms, 400 k-points, light settings) to 12 s (10 atoms, 196 k-points, spin-polarised, light settings) on 4 vCPUs (AMD EPYC), summing to 54 s.", "r²SCAN single point (10 atoms, 288 k-points, spin-polarised, light settings): 10 s on 16 vCPUs (AMD EPYC).", "r²SCAN relaxation, 2 runs (5 atoms): 7 s (512 k-points, 6 steps) and 10 s (1,125 k-points, 4 steps) on 4 vCPUs (AMD EPYC).", "r²SCAN single point with band energies (5 atoms, 512 k-points, bands at 255 k-points): 9 s on 4 vCPUs (AMD EPYC).", "Together these used 8.7 vCPU-minutes."]}}